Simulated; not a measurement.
{"formula": "KAgBr3", "space_group": "R-3c", "property": "band gap", "method": {"name": "HSE06, without phonons or spin–orbit coupling", "program": "dft", "known_error": "In our tests HSE06 closed several narrow gaps, of up to 0.3 eV, and an optical one of 0.75 eV. A zero can also be false where the real crystal has a lower symmetry."}, "notes": ["The calculation keeps the crystal's symmetry, so it could miss a gap that needs orbitals or charges to order, or atoms to pair."], "caution": "The crystal's structure or ground state is in some doubt; see the notes after the results.", "values": {"band_gap_eV": 0.0}, "structure": {"cell": {"a": 7.532, "c": 17.904}, "sites": [["K", "6a", 0, 0, 0.25], ["Ag", "6b", 0, 0, 0], ["Br", "18e", 0.4443, 0, 0.25]], "relaxed_in": "r²SCAN+rVV10", "starting_structure": "a calculated one from the Materials Project"}, "ground_state": {"method": "r²SCAN+rVV10", "program": "dft", "energy_above_hull_meV_per_atom": 9, "band_gap_eV": 0.0, "magnetic_order": "none"}, "notes_on_the_results": {"notes": ["The remaining notes are on the crystal's structure and ground state.", "The crystal's relaxation began in space group R3c with 10 atoms in the primitive cell, and ended within 0.03 Å of the higher symmetry of space group R-3c.", "The crystal lies 9 meV per atom above another structure of this formula, one from Alexandria in space group Pnma.", "By the formula's charges, there are holes on its Ag or its anions, which r²SCAN+rVV10 may spread too far. So the real crystal may have moments or a gap, as most other salts with such holes do in our calculations."]}, "run_times": {"this_property": ["HSE06 single point with band energies (10 atoms, 4×4×4 k-mesh, bands at 2 k-points): 54 s on 16 vCPUs (AMD EPYC).", "HSE06 single point (10 atoms, 4×4×4 k-mesh): 16 s on 16 vCPUs (AMD EPYC).", "Together these used 19 vCPU-minutes."]}}